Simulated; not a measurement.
{"step": "Al(CH3CH(CH2)CH3)2(Me-amd)* → Al(CH3CH(CH2)CH3)2* + Me-amd*", "abbreviations": {"CH3CH(CH2)CH3": "isobutyl, C4H9", "Me-amd": "N,N'-dimethylacetamidinate, C4H9N2"}, "face": "Al₃Sc(111)", "about": "Part of a network of reactions for the thermal atomic layer deposition of Al3Sc on itself. The slab was cut from the crystal at rev-vdW-DF2's lattice (a = 4.094 Å), and is 7.3 Å thick, with its lowest 50% of atoms held and Al and Sc outermost. In rev-vdW-DF2 it had the lowest surface energy of 9 endings of 5 low-index faces that aren't polar, each in its smallest cell, at chemical potentials midway between those of the film's equilibria with its two neighbouring solids. In rev-vdW-DF2's tests of this slab with Cl, CO and an adatom, a finer k-mesh than the energies' moved an energy of adsorption by up to 0.03 eV (2.3%), a wider cell (where the site was the same) by 0.04 eV (2.8%), and more held layers by 0.11 eV (7.6%), where the percentages are of those energies' mean size.", "method": "Plane-wave PAW DFT in our DFT code. rev-vdW-DF2 made the structures and vibrations, from starts that learned potentials proposed, and r²SCAN+rVV10, optB88-vdW and RPBE are single points on those structures. optB88-vdW is close kin to rev-vdW-DF2, so their agreement shows little, and RPBE has no dispersion, so it binds large fragments too weakly. A star marks what is adsorbed. Each fragment is alone in its cell on a clean face, where a film that grows is crowded and rough. Energies are electronic, with no zero-point energy unless they say so. The slab is Al84Sc28, with its lowest 56 atoms held, in a cell of 2.03 nm² by 27.5 Å, with a dipole correction. Its k-mesh is 2×2 shifted for structures and 2×2 shifted for energies, which are extrapolated from a Gaussian smearing of 0.2 eV. Each energy had a search for lower electronic states. rev-vdW-DF2's also tested for a magnet, and the other methods have spin only where it found one. Wavenumbers are with the slab held still, so by the reduced mass the stretch of a bond to one of its atoms is too low, by up to about half where that atom is much the lighter. Reactants and products are each at their lowest found, and apart, from runs that aren't among those timed here. Free molecules and solids were relaxed in rev-vdW-DF2 too, in cells and meshes of their own, and each method has one cutoff for them and the slab. Atoms count as bonded within 1.22 times the sum of their covalent radii plus 0.1 Å, and hollows of different stacking aren't told apart.", "search": "The learned potential PET-MAD began 32 scans, and refined the lowest, which it also tried at 24 other places. Another learned potential climbed from 32 copies of the lowest tops. A second search began from a low pose of Al(CH3CH(CH2)CH3)2(Me-amd)* that DFT had relaxed. DFT tried 6 of the lowest paths, and a lower one may exist. Moves between sites and conformers are taken to be faster than the step. One calculator jumped between all these structures, which is the likely cause of any warning on its trajectory's energy.", "known_errors": ["Against 15 barriers of small molecules on Ru, Rh, Ir and NiAl, derived from measurements (three are those of functionals that match molecular beams, one of them RPBE), the mean absolute error was 0.41 eV (46% of the mean size) in rev-vdW-DF2, 0.50 (55%) in r²SCAN+rVV10, 0.35 (39%) in optB88-vdW and 0.16 (18%) in RPBE. On average rev-vdW-DF2 put the 7 from the gas 0.56 eV (77%) too low, the 5 splittings on the surface 0.29 eV (31%) too low and the 3 recombinations 0.28 eV (22%) too high. In rev-vdW-DF2, 29 differences between them of over 0.2 eV (0.87 on average) were 58% off, and 86% had the right sign. So rev-vdW-DF2 missed our pass mark (0.2 eV and 25%, with differences under 50% off and 85% right in sign). RPBE met it. Trends between faces are barely tested. No measured case had a halogen, a precursor or a large ligand, or was on Mo or a silicide.", "In all 26 whole reactions that were checked against tabulated enthalpies (of metal halides, carbonyls and RuO₄), all four methods put the way from the gaseous precursor to the film too far uphill, by a mean 1.6 to 1.9 eV a molecule (47% to 57% of the mean size). Their spread doesn't show this error, and how it's shared among the steps is unknown.", "A random 162 steps were searched again on PET-MAD alone, about three times as hard and from another seed. In rev-vdW-DF2 its top was over 0.1 eV lower (about 14% of a typical barrier) in 24, and that much higher in 11. Only 10 of the lower ones were converged saddles that lead to the products, and those were at most 0.5 eV lower.", "As a test of the program alone, VASP made r²SCAN+rVV10 single points on the same structures for 1099 steps of smaller fragments without spin. Its barriers differed from our DFT code's by a mean 0.004 eV (0.6% of their mean size), and by at most 0.03."], "outcome": "The top is a saddle that was converged on DFT's forces, with a negative curvature along its mode. DFT relaxations from its two sides gave the structures before and after it. Those could stop at 0.05 eV/Å, so either may be a shelf and no true minimum.", "top_above_the_reactants_eV": {"rev-vdW-DF2": 0.22, "r²SCAN+rVV10": 0.24, "optB88-vdW": 0.23, "RPBE": 0.09, "range": "0.15 eV, 77% of their mean size (0.02 eV without RPBE)"}, "top_above_the_free_molecule_eV": {"rev-vdW-DF2": -1.49, "r²SCAN+rVV10": -1.48, "optB88-vdW": -1.58, "RPBE": 0.72, "range": "2.30 eV, 175% of their mean size (0.10 eV without RPBE)", "signs": "differ, but only by RPBE's"}, "reaction_energy_eV": {"rev-vdW-DF2": -0.26, "r²SCAN+rVV10": -0.3, "optB88-vdW": -0.23, "RPBE": -0.3, "range": "0.07 eV, 26% of their mean size (0.07 eV without RPBE)", "signs": "agree"}, "rates": {"about": "By transition-state theory, at kT/h over the highest in free energy of the top and the two sides, with no tunnelling, diffusion or count of equivalent paths. Where two fragments meet, a constant is per site, and is to be multiplied by both coverages. The adsorbate's atoms vibrate harmonically on a rigid slab, with imaginary modes and those under 50 cm⁻¹ raised to that, which understates the entropy of what is loosely bound.", "°C": [200, 300, 400], "forward": {"rev-vdW-DF2_zero_point_change_to_the_top_eV": -0.04, "rev-vdW-DF2_prefactor_over_the_top_at_300_°C_per_s": "2.5e+13", "log10_rate_constant_per_s": {"rev-vdW-DF2": [11.4, 11.8, 12.1], "r²SCAN+rVV10": [11.2, 11.6, 11.9], "optB88-vdW": [11.3, 11.7, 12.0], "RPBE": [12.9, 13.0, 13.1], "range": [1.7, 1.4, 1.2], "range_without_RPBE": [0.2, 0.2, 0.2]}}, "backward": {"rev-vdW-DF2_zero_point_change_to_the_top_eV": 0.03, "rev-vdW-DF2_prefactor_over_the_top_at_300_°C_per_s": "6.0e+12", "log10_rate_constant_per_s": {"rev-vdW-DF2": [7.3, 8.2, 8.9], "r²SCAN+rVV10": [6.6, 7.7, 8.5], "optB88-vdW": [7.5, 8.4, 9.1], "RPBE": [8.3, 9.1, 9.6], "range": [1.7, 1.4, 1.1], "range_without_RPBE": [0.9, 0.7, 0.6]}}, "from_the_gas": {"about": "Of an ideal gas that is trapped at every collision, and then either leaves or takes this step, on 15 sites a nm².", "collisions_per_site_and_s_at_10_Pa": [5400.0, 4900.0, 4500.0], "log10_chance_per_collision": {"rev-vdW-DF2": [0.0, 0.0, 0.0], "r²SCAN+rVV10": [0.0, 0.0, 0.0], "optB88-vdW": [0.0, 0.0, 0.0], "RPBE": [-15.5, -14.1, -13.0], "range": [15.5, 14.1, 13.0], "range_without_RPBE": [0.0, 0.0, 0.0]}}}, "in_rev-vdW-DF2": {"apart": {"Al(CH3CH(CH2)CH3)2(Me-amd)*": "Al to 2 Al and 1 Sc; N to 1 Sc; N to 1 Al", "Al(CH3CH(CH2)CH3)2*": "Al to 2 Al and 1 Sc; C to 1 Sc; H to 1 Sc", "Me-amd*": "N to 1 Al and 1 Sc (×2); C to 1 Al and 1 Sc"}, "along_the_path": {"before": {"eV_against_the_top_on_the_structures_mesh": -0.2, "parting_Al1–N32_Å": 2.1, "bonded": "Al to 2 Al and 1 Sc; N to 1 Sc; N to 1 Al"}, "top": {"eV_against_the_top_on_the_structures_mesh": 0.0, "parting_Al1–N32_Å": 2.96, "bonded": "Al to 2 Al; N to 1 Sc; N to 1 Al"}, "after": {"eV_against_the_top_on_the_structures_mesh": -0.03, "parting_Al1–N32_Å": 3.59, "bonded": "Al to 3 Al; N to 1 Sc; N to 1 Al"}}, "at_the_top": {"bonds_to_the_slab_Å": {"Al1–Al(s)": [2.71, 2.9], "N32–Sc(s)": [2.23], "N38–Al(s)": [1.96]}, "own_bonds_Å": {"Al1–C2": 2.01, "C2–C5": 1.53, "C5–C7": 1.53, "C5–C11": 1.53, "Al1–C15": 2.03, "C15–C18": 1.54, "C18–C20": 1.53, "C18–C24": 1.53, "C28–N32": 1.47, "N32–C33": 1.34, "C33–C34": 1.51, "C33–N38": 1.34, "N38–C39": 1.46}, "bader_charge_e": -0.96, "bader_charges_e": {"Al1": 1.47, "C2": -0.63, "C5": 0.08, "C7": -0.03, "C11": 0.02, "C15": -0.64, "C18": 0.09, "C20": 0.02, "C24": 0.02, "C28": 0.3, "N32": -1.23, "C33": 1.01, "C34": 0.01, "N38": -1.36, "C39": 0.32}, "work_function_eV": {"clean": 4.43, "with_it": 3.8}, "d_band_centre_of_the_bonded_atoms_when_clean_eV": 1.96, "largest_move_of_a_slab_atom_Å": 0.27, "wavenumbers_cm-1": "64i 33 42 52 56 65 71 79 85 91 110 119 125 135 149 165 168 181 203 214 228 243 244 253 269 276 295 307 320 331 347 377 394 416 420 422 517 556 575 589 602 607 665 797 805 808 871 878 925 931 937 943 948 970 985 1001 1021 1034 1036 1070 1084 1093 1123 1128 1128 1131 1142 1145 1176 1182 1229 1253 1288 1291 1313 1343 1345 1353 1361 1361 1374 1379 1383 1404 1408 1417 1423 1425 1430 1432 1435 1441 1442 1443 1446 1447 1460 1476 1489 2698 2784 2845 2864 2867 2883 2889 2914 2919 2919 2922 2922 2927 2937 2945 2953 2960 2966 2973 2983 2984 2986 2992 2994 2994 3024 3061", "structure_Å": "Al1 0.00 0.00 2.25; C2 -0.49 -1.34 3.67; H3 0.46 -1.56 4.20; H4 -1.09 -0.75 4.39; C5 -1.22 -2.65 3.35; H6 -0.68 -3.16 2.54; C7 -2.64 -2.36 2.85; H8 -2.62 -1.54 2.10; H9 -3.29 -1.98 3.66; H10 -3.13 -3.26 2.44; C11 -1.29 -3.60 4.55; H12 -1.78 -4.55 4.28; H13 -1.85 -3.15 5.38; H14 -0.28 -3.84 4.93; C15 0.22 1.78 3.19; H16 0.45 1.52 4.25; H17 1.10 2.33 2.81; C18 -0.99 2.72 3.19; H19 -1.24 2.94 2.12; C20 -2.24 2.08 3.81; H21 -2.04 1.79 4.85; H22 -2.54 1.17 3.26; H23 -3.09 2.77 3.79; C24 -0.68 4.06 3.86; H25 -0.44 3.91 4.92; H26 0.18 4.55 3.38; H27 -1.54 4.75 3.80; C28 3.38 0.24 3.01; H29 2.89 0.37 3.98; H30 3.23 1.17 2.44; H31 4.47 0.14 3.16; N32 2.82 -0.88 2.23; C33 2.79 -2.08 2.81; C34 3.30 -2.29 4.22; H35 2.48 -2.21 4.95; H36 3.75 -3.28 4.33; H37 4.05 -1.53 4.49; N38 2.32 -3.14 2.13; C39 2.12 -4.40 2.84; H40 3.05 -4.99 2.92; H41 1.70 -4.25 3.84; H42 1.38 -5.00 2.28; Al(s) 0.50 1.59 -0.13; Al(s) -0.08 -1.30 -0.13; Sc(s) 2.67 -0.33 0.08; Al(s) 2.07 -3.22 0.18"}}, "notes": ["Whatever has over nine atoms other than H is in a wider cell than the rest. Each energy is taken against its own cell's clean slab.", "In RPBE the reactant lies above the free molecule at this structure, so that method's rates here mean little.", "No barrier was sought between the gas and its adsorbed state."], "run_times": ["a search for a fragment's poses with the learned potential PET-MAD (154 atoms): 1,501 s on 16 vCPUs (AMD EPYC).", "a search for a step's saddles with the learned potential PET-MAD, 2 runs (154 atoms): 1,159 to 4,484 s each on 16 vCPUs (AMD EPYC 9755, Intel Xeon).", "rev-vdW-DF2 search for a saddle and its ends in our DFT code, with the learned potential PET-MAD choosing the steps, 2 runs (154 atoms): 2,620 to 2,715 s each on 16 vCPUs (AMD EPYC 9755, Intel Xeon).", "rev-vdW-DF2 relaxation of a slab in our DFT code (112 atoms): 53 s on 16 vCPUs (AMD EPYC).", "rev-vdW-DF2 single point on a slab in our DFT code, with a search for lower electronic states, 3 runs (112 to 154 atoms): 47 to 434 s each on 16 vCPUs (AMD EPYC, AMD EPYC 9755).", "r²SCAN+rVV10 single point on a slab in our DFT code, with a search for lower electronic states, 2 runs (112 to 154 atoms): 153 to 280 s each on 16 vCPUs (AMD EPYC, AMD EPYC 9755).", "optB88-vdW single point on a slab in our DFT code, with a search for lower electronic states, 2 runs (112 to 154 atoms): 37 to 117 s each on 16 vCPUs (AMD EPYC, AMD EPYC 9755).", "RPBE single point on a slab in our DFT code, with a search for lower electronic states, 2 runs (112 to 154 atoms): 37 to 50 s each on 16 vCPUs (AMD EPYC, Intel Xeon 6975P-C).", "searches for saddles and their ends with a learned potential, and not DFT (154 atoms): 26 s on one shared H100.", "rev-vdW-DF2 force constants of an adsorbate by finite differences in our DFT code, 7 runs (154 atoms): 1,265 to 2,754 s each on 16 vCPUs (AMD EPYC 9755, Intel Xeon 6975P-C)."]}